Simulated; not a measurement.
{"formula": "Rb2Ag2ZrSe3S", "space_group": "P1", "property": "Bader charges", "method": {"name": "r²SCAN+rVV10, with Bader's analysis of the density", "program": "our DFT code", "known_error": "In our tests on over 100 crystals, our DFT code's and VASP's mean charges of an element differed by 0.01 e in the median, and by about 0.3 e at most, in perchlorates, where our DFT code's match a calculation with all the electrons."}, "notes": ["A Bader charge is not an oxidation state: in a salt it's usually smaller, and in an alloy it also counts how the atoms share the space.", "Our own script averages the atoms' charges, and gives any maximum of the density on a bond between two like atoms of a non-metal or metalloid to those atoms.", "The remaining notes are on the crystal's structure and ground state.", "r²SCAN+rVV10 puts Cu's and Ag's filled d levels too high, so such a compound's gap is typically 0.6 to 1.1 eV too narrow, and can close."], "structure": {"cell": {"a": 6.141, "b": 6.158, "c": 7.515, "alpha": 65.92, "beta": 90.05, "gamma": 89.41}, "sites": [["Rb", "1a", 0, 0, 0], ["Rb", "1a", 0.4675, 0.504, -0.0031], ["Ag", "1a", 0.2334, 0.5029, 0.5058], ["Ag", "1a", 0.747, 0.9927, 0.5075], ["Zr", "1a", 0.7352, 0.4965, 0.5035], ["Se", "1a", 0.4981, 0.8463, 0.2847], ["Se", "1a", 0.5024, 0.1504, 0.7249], ["Se", "1a", 0.9717, 0.3717, 0.2808], ["S", "1a", 0.9589, 0.6122, 0.7144]], "relaxed_in": "r²SCAN+rVV10", "starting_structure": "a calculated one from the Open Quantum Materials Database"}, "values": {"mean_charges_e": {"Rb": 0.82, "Ag": 0.21, "Zr": 1.88, "Se": -0.97, "S": -1.04}, "mean_basin_volumes_Å3": {"Rb": 28.8, "Ag": 23.0, "Zr": 14.6, "Se": 36.3, "S": 32.4}}, "ground_state": {"method": "r²SCAN+rVV10", "program": "our DFT code", "energy_above_hull_meV_per_atom": 24, "magnetic_order": "none"}, "run_times": {"this_property": ["Our DFT code, r²SCAN+rVV10 single point with Bader charges (9 atoms, 160 k-points): 14 s on 16 vCPUs (AMD EPYC)."]}}